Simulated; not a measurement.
{"formula": "Sc6PtP2Se3", "space_group": "C2/m", "property": "electric field gradients and quadrupole couplings", "method": {"name": "r²SCAN", "program": "dft", "known_error": "In our tests on 74 crystals, 83 quadrupole couplings of various elements lay typically 10% from the measured ones, and within 25% four times in five, though small ones can be far off."}, "notes": ["The gradients are for atoms at rest. Vzz is the tensor's principal value of largest size. A coupling is the size of eQVzz/h, for the isotope's tabulated quadrupole moment Q (Stone, IAEA, INDC(NDS)-0833, 2021). A site's number counts its element's sites in the structure's order.", "Spin–orbit coupling is left out, which can move the gradients at and beside Pt. In our tests it moved some heavy elements' by next to nothing, and Bi's in Bi₂Se₃ by over half."], "caution": "Some of these results are doubtful; see the notes after them.", "values": {"sites": {"Sc1": {"Vzz_1e21_V_per_m2": -1.19, "asymmetry": 0.12, "Vzz_axis": "along its bonds to Pt and Se", "isotope": "45Sc", "quadrupole_coupling_size_MHz": 6.32, "highest_NQR_line_MHz": 1.35}, "Sc2": {"Vzz_1e21_V_per_m2": 0.23, "asymmetry": 0.17, "Vzz_axis": "at 43° to its shortest bond (to P)", "isotope": "45Sc", "quadrupole_coupling_size_MHz": 1.24, "highest_NQR_line_MHz": 0.265}, "Sc3": {"Vzz_1e21_V_per_m2": -0.35, "asymmetry": 0.57, "Vzz_axis": "along c", "isotope": "45Sc", "quadrupole_coupling_size_MHz": 1.86, "highest_NQR_line_MHz": 0.386}, "Pt": {"Vzz_1e21_V_per_m2": null}, "P": {"Vzz_1e21_V_per_m2": 0.15, "asymmetry": 0.19}, "Se1": {"Vzz_1e21_V_per_m2": -1.65, "asymmetry": 0.93}, "Se2": {"Vzz_1e21_V_per_m2": 1.12, "asymmetry": 0.14}}}, "structure": {"cell": {"a": 16.805, "b": 3.792, "c": 7.728, "beta": 103.66}, "sites": [["Sc", "4i", 0.1655, 0, 0.0978], ["Sc", "4i", 0.1726, 0, 0.5716], ["Sc", "4i", 0.4947, 0, 0.7577], ["Pt", "2a", 0, 0, 0], ["P", "4i", 0.3327, 0, 0.6646], ["Se", "2c", 0, 0, 0.5], ["Se", "4i", 0.3324, 0, 0.168]], "relaxed_in": "r²SCAN", "starting_structure": "a calculated one from the Alexandria database"}, "ground_state": {"method": "r²SCAN", "program": "dft", "energy_above_hull_meV_per_atom": 66, "magnetic_order": "none"}, "notes_on_the_results": {"notes": ["In 10²¹ V/m², Vzz comes out as −21.9 (asymmetry 0.15) at Pt. That isn't given as a value, since it's what is left of large parts that cancel, on which our codes have disagreed.", "At Sc2, a coarser mesh of k-points changes the gradient by 11%.", "At P, Se1 and Se2, a coarser mesh of k-points may change the gradient by up to a quarter, or by 0.04 × 10²¹ V/m² where it is small.", "Where the asymmetry is near 1, Vzz's sign and axis say little."]}, "run_times": {"this_property": ["r²SCAN single point with electric field gradients, 2 runs (12 atoms): 19 s (450 k-points) and 32 s (972 k-points) on 16 vCPUs (AMD EPYC)."]}}